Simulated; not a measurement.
{"formula": "Pd3VSe4", "space_group": "P-43m", "property": "band gap", "method": {"name": "HSE06, without phonons or spin–orbit coupling", "program": "dft", "known_error": "In our tests HSE06 left no gap in two magnets that are measured to have one of about 1 eV or more."}, "notes": ["The calculation keeps the crystal's symmetry, so it could miss a gap that needs orbitals or charges to order, or atoms to pair.", "Spin–orbit coupling, which is left out, can open a gap in a partly filled 4d or 5d shell.", "The remaining notes are on the crystal's structure and ground state.", "Without a U, r²SCAN+rVV10 can turn an insulating sulfide or selenide with moments into a metal, as r²SCAN did GaV₄S₈ in our tests, though most such metals had no gap in HSE06 either."], "caution": "Some of these results are doubtful; see the notes after them.", "values": {"band_gap_eV": 0.0, "sizes_of_the_largest_moments_within_atomic_spheres_μB": {"V": 0.45, "Pd": 0.26}}, "structure": {"cell": {"a": 5.781}, "sites": [["Pd", "3c", 0, 0.5, 0.5], ["V", "1b", 0.5, 0.5, 0.5], ["Se", "4e", 0.2635, 0.2635, 0.2635]], "relaxed_in": "r²SCAN+rVV10", "starting_structure": "a calculated one from the Alexandria database"}, "ground_state": {"method": "r²SCAN+rVV10", "program": "dft", "energy_above_hull_meV_per_atom": 149, "band_gap_eV": 0.0, "magnetic_order": "ferromagnetic"}, "notes_on_the_results": {"notes": ["Neither spin has a gap at the Fermi level in HSE06.", "HSE06's run for the gap ends with other moments than the ground state's: the net moment per formula unit goes from 1.09 to 2.04 μB.", "The remaining notes are on the crystal's structure and ground state.", "DFT often gives a metal weak moments that the real one lacks, so this one's may not be real."]}, "run_times": {"this_property": ["HSE06 single point with band energies, 2 runs (8 atoms, 5×5×5 k-mesh, bands at 5 k-points, spin-polarised): 64 to 65 s each on 16 vCPUs (AMD EPYC).", "PBEsol+U single point, 4 runs (8 atoms, 3×3×3 k-mesh, spin-polarised): 7 to 10 s each on 4 vCPUs (AMD EPYC), summing to 34 s.", "PBEsol+U search for the lowest filling of the orbitals (8 atoms, 3×3×3 k-mesh, spin-polarised, light settings): 60 s on 4 vCPUs (AMD EPYC).", "Together these used 41 vCPU-minutes."]}}